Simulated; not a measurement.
{"formula": "Cr9FeB6", "space_group": "I4/m", "property": "orbital make-up of the electronic states", "method": {"name": "r²SCAN, with Löwdin's projections of the states", "program": "our DFT code", "known_error": "In our tests on 61 crystals, our DFT code and VASP agreed within 0.05 eV on a centre and 1 point on a share nine times in ten, but another choice of orbitals often changes a share by 10 to 60% of itself, and typically moves a centre by 0.1 eV, or by 0.3 for an early metal's d and 0.7 for a metal's p."}, "notes": ["Our DFT code projects the states on free atoms' orbitals, made orthogonal by Löwdin's method, and our own script averages over energy, so counts and shares are approximate.", "A shell's centre is the mean energy of the middle 80% of its filled states, over all its element's atoms, and its marks are the means around their 10% and 90% points. Its count includes its share of the bonds, so a formally empty shell has one too.", "Energies are from the Fermi level, and states are counted down to −12 eV, or −17 for Cr 3d and B 2p. A shell may have gaps between its marks, so its centre is a mean and needn't be a level. Weight in a distant band can pull a mark far out, and the centre too.", "Densities of states are of both spins, and are converged to about 5%, except beside narrow peaks and in dips. Those at the Fermi level are averaged over about 0.1 eV, so beside a steep edge they take in its tail.", "The rest of the states lies in shells that aren't named, such as most elements' outer s, or in no orbital, as between the atoms. Most metals' empty p shells aren't projected on, so their neighbours' counts and shares take in part of that weight.", "The remaining notes are on the crystal's structure and ground state.", "r²SCAN puts the magnetic metals Cr, Fe and Co too low in energy beside many of their compounds, so one that has been made can seem unstable, most of all where that element is among its competing phases.", "r²SCAN can give a metal moments that are too large, or that the real one lacks, and can choose the wrong order."], "structure": {"cell": {"a": 5.4, "c": 9.994}, "sites": [["Cr", "2a", 0, 0, 0], ["Cr", "16i", 0.1719, 0.3262, 0.1464], ["Fe", "2b", 0, 0, 0.5], ["B", "4e", 0, 0, 0.248], ["B", "8h", 0.1199, 0.6154, 0]], "relaxed_in": "r²SCAN", "starting_structure": "a calculated one from the Materials Project"}, "values": {"filled_shells": {"Cr 3d": {"electrons_per_atom": 5.1, "centre_eV": -2.74, "lower_mark_eV": -6.0, "upper_mark_eV": -0.7}, "Fe 3d": {"electrons_per_atom": 6.7, "centre_eV": -2.99, "lower_mark_eV": -5.6, "upper_mark_eV": -0.9}, "B 2p": {"electrons_per_atom": 2.6, "centre_eV": -4.46, "lower_mark_eV": -7.7, "upper_mark_eV": -2.3}}, "states_at_the_fermi_level_per_eV_per_atom": 0.58, "mean_states_per_eV_per_atom_in_ranges_from_the_fermi_level": {"−1.5 to 0 eV": 0.48, "−0.3 to 0 eV": 0.61, "0 to 0.3 eV": 0.68, "0 to 1.5 eV": 0.98}, "shares_at_the_fermi_level_percent": {"Cr 3d": 85, "Fe 3d": 7, "B 2p": 5, "the rest": 2}, "states_at_the_fermi_level_per_eV_per_atom_of_its_element": {"Cr 3d": 0.88, "Fe 3d": 0.69, "B 2p": 0.083}}, "ground_state": {"method": "r²SCAN", "program": "our DFT code", "energy_above_hull_meV_per_atom": 42, "magnetic_order": "antiferromagnetic"}, "notes_on_the_results": {"notes": ["Within 1.5 eV of the Fermi level the density of states, per eV and atom and averaged over about 0.1 eV, is highest (1.31) at the upper end of that range. Within 1.5 eV of the Fermi level it is lowest (0.31) at −0.90 eV."]}, "run_times": {"this_property": ["Our DFT code, r²SCAN single point with density of states (32 atoms, 196 k-points, 1,008-point k-mesh for the density of states, spin-polarised): 3.1 min on 16 vCPUs (AMD EPYC)."]}}